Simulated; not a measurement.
{"formula": "BaSi2O5", "space_group": "Pnma", "property": "vacancy", "of": {"defect": "O vacancy", "site": ["O", "8d", 0.219, 0.0541, 0.3459], "charge": 0}, "method": {"name": "r²SCAN supercell, relaxed in a fixed cell", "program": "dft", "known_error": "In 25 pure metals the vacancy's energy was 0.3 eV from the measured one on average and up to 1.1 eV off, and O's in twelve oxides 0.8 eV and up to 1.9; no alloy or metallic compound was checked, and of magnetic compounds only two oxides, whose O vacancies were 0.3 and 0.9 eV too high."}, "notes": ["It is in a supercell of 128 atoms that repeats every 12.0 Å.", "In the compound the chemical potential of O is at most its element's, and wherever it is lower, the vacancy costs less by as much.", "Only the neutral defect was calculated, though in a crystal with a gap a charged one may cost less.", "An element's sites are numbered in the order in which the structure lists them.", "The remaining notes are on the crystal's structure and ground state.", "The gap in r²SCAN is typically 20 to 30% too narrow, by our tests."], "structure": {"cell": {"a": 13.557, "b": 7.7, "c": 4.633}, "sites": [["Ba", "4c", 0.0437, 0.25, 0.2152], ["Si", "8d", 0.1834, 0.5481, 0.6378], ["O", "4c", 0.3384, 0.25, 0.0448], ["O", "8d", 0.0865, 0.0375, 0.7619], ["O", "8d", 0.219, 0.0541, 0.3459]], "relaxed_in": "r²SCAN", "starting_structure": "a measured one from the Crystallography Open Database"}, "values": {"formation_energy_with_its_atom_put_in_its_element_eV": 5.56, "the_same_with_no_atom_moved_eV": 6.65, "element_as": "O₂ molecules", "change_of_net_moment_muB": 0.0}, "ground_state": {"method": "r²SCAN", "program": "dft", "energy_above_hull_meV_per_atom": 0, "magnetic_order": "none"}, "notes_on_the_results": {"notes": ["Of the sites that DFT relaxed, the cheapest is O3.", "Relaxing moves the nearest atoms: 2 Si by 0.17 to 0.32 Å inwards. The distances that shorten by 0.4 Å or more, to under 3.6 Å, are 1 Si–Si from 3.03 to 2.41 Å, 1 O–Si from 3.90 to 3.40 Å, 1 O–Si from 4.15 to 3.51 Å and 1 O–Si from 4.25 to 3.59 Å.", "The crystal's gap in r²SCAN is 5.50 eV, and the vacancy leaves 2.0 electrons in it, about 0.7 eV above the valence band.", "A learned potential (PET-OMat) gave DFT its first guesses, and found no other low minimum by pushing the atoms around this vacancy. From the undistorted crystal, DFT reached the same energy. Also relaxed: O2, 0.06 eV higher (its largest move is Si's 0.21 Å and its highest filled level lies about 1.9 eV above the valence band); O1, 0.13 eV higher (its largest move is Si's 0.34 Å, its tightest new contact is Si–Si at 2.45 Å and its highest filled level lies about 0.7 eV above the valence band)."]}, "run_times": {"this_property": ["The learned potential PET-OMat, relaxations of a supercell with a vacancy (127 atoms, 3 defect positions): 4.9 min on 16 vCPUs (AMD EPYC).", "r²SCAN relaxation in a fixed cell, 7 runs (4 k-points): from 2.2 min (128 atoms, 5 steps) to 8.6 min (127 atoms, 9 steps) on 16 vCPUs, summing to 36 min.", "r²SCAN single point, 18 runs (127 atoms): from 22 s (4 k-points) to 4.2 min (4 k-points, spin-polarised) on 16 vCPUs (AMD EPYC), summing to 29 min.", "r²SCAN single point, 2 runs (32 atoms): 6 s (16 k-points) and 10 s (32 k-points) on 4 vCPUs (AMD EPYC).", "Together these used 19 vCPU-hours.", "Its runs, timed or not, include those on the perfect crystal, but not any shared ones behind its element's energy."]}}